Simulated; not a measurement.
{"formula": "YAl7N8", "space_group": "Cm", "property": "surface energy and band edges", "of": {"face": "(2 0 -1)", "terminations": ["YAl3, with N at 0.53 Å beneath it as cut", "3 N, with N at 0.25 Å beneath it as cut"]}, "method": {"name": "r²SCAN on a slab", "program": "dft"}, "notes": ["The cut breaks 8.5 Al–N (1.93 to 2.00 Å) and 2.8 Y–N (2.19 Å) bonds per nm², for the two new faces together.", "The slab's two sides differ, so its energy and stress are their means, and any pair of numbers is in the order of the terminations.", "The slab is bare and stoichiometric. A learned potential (PET-OMat) chose its cut.", "The remaining notes are on the crystal's structure and ground state.", "The gap in r²SCAN is typically 20 to 30% too narrow, by our tests."], "caution": "Some of these results are doubtful; see the notes after them.", "structure": {"cell": {"a": 10.182, "b": 6.377, "c": 7.505, "beta": 132.21}, "sites": [["Y", "2a", 0, 0, 0], ["Al", "2a", 0.0957, 0, 0.6747], ["Al", "2a", 0.5066, 0, 0.017], ["Al", "2a", 0.5782, 0, 0.6701], ["Al", "4b", 0.2526, 0.2555, 0.5069], ["Al", "4b", 0.3453, 0.2474, 0.1841], ["N", "2a", 0.219, 0, 0.0078], ["N", "2a", 0.285, 0, 0.6752], ["N", "2a", 0.7011, 0, 0.0124], ["N", "2a", 0.7467, 0, 0.6391], ["N", "4b", 0.0348, 0.2706, 0.1953], ["N", "4b", 0.4445, 0.2547, 0.5126]], "relaxed_in": "r²SCAN", "starting_structure": "an ordered model of a disordered alloy, made by putting other elements into a structure from the Materials Project or the Crystallography Open Database and relaxing it with the learned potential PET-OMat", "slab": {"atoms": 64, "thickness_A": 20.4, "surface_cell": {"a": 6.38, "b": 6.41, "gamma": 119.8}}}, "values": {"mean_surface_energy_J_per_m2": null, "ionisation_energy_eV": null, "electron_affinity_eV": null}, "ground_state": {"method": "r²SCAN", "program": "dft", "energy_above_hull_meV_per_atom": 152, "magnetic_order": "none"}, "notes_on_the_results": {"notes": ["As cut, the slab has an electric field inside, from a polar cut or from charge that passes between its sides, and it wasn't relaxed. Another termination of this face needn't have one. Such a field tilts a slab's levels, and makes its energy depend on its thickness. So its figures are unreliable, and none is given as a value."], "on_the_method": {"known_error": "None applies, since it gives no value."}}, "run_times": {"this_property": ["The learned potential PET-OMat, first guess at the structure, which DFT may not use (16 atoms): 7 s on 4 vCPUs (Intel Xeon).", "The learned potential PET-OMat, screening and relaxations of candidate slabs, 4 runs (at most 128 atoms): from 65 s (1 face) to 8.8 min (14 faces) on 16 vCPUs, summing to 16 min.", "r²SCAN single point, 15 runs: from 11 s (64 atoms, 4 k-points, cell with vacuum) to 3.1 min (80 atoms, 81 k-points, cell with vacuum) on 16 vCPUs (AMD EPYC), summing to 13 min.", "r²SCAN single point, 6 runs: from 9 s (16 atoms, 80 k-points) to 28 s (32 atoms, 16 k-points, cell with vacuum) on 4 vCPUs (AMD EPYC), summing to 93 s.", "r²SCAN relaxation in a fixed cell, 7 runs (cell with vacuum): from 11 s (32 atoms, 9 k-points, 6 steps) to 2.1 min (80 atoms, 36 k-points, 6 steps) on 16 vCPUs (AMD EPYC), summing to 4.9 min.", "r²SCAN single point with band energies, 2 runs (cell with vacuum): 22 s (48 atoms, 16 k-points, bands at 13 k-points) and 61 s (96 atoms, 8 k-points, bands at 17 k-points) on 16 vCPUs (AMD EPYC).", "r²SCAN single point with band energies, 2 runs (16 atoms, bands at 1 k-point): 6 s (3×3×3 k-mesh) and 7 s (45 k-points) on 4 vCPUs (AMD EPYC).", "HSE06 single point with band energies (16 atoms, 3×3×3 k-mesh, bands at 1 k-point): 13 s on 16 vCPUs (AMD EPYC).", "HSE06 single point, 3 runs (cell with vacuum): from 58 s (32 atoms, 4 k-points) to 25 min (48 atoms, 16 k-points) on 16 vCPUs (AMD EPYC), summing to 32 min.", "Together these used 18 vCPU-hours.", "These runs were for 4 cuts of its faces together."]}}